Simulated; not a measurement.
{"formula": "K4AuI3", "space_group": "Cmmm", "property": "band gap", "method": {"name": "HSE06, without phonons or spin–orbit coupling, but for the values that name the coupling", "program": "dft", "known_error": "In our tests on 150 semiconductors to which it gave 1 to 4 eV, HSE06 missed the measured gap by 0.3 eV on average, and was up to about 1 eV too narrow in ionic ones."}, "notes": ["The change that spin–orbit coupling makes to the gap is from HSE06 made self-consistent with it.", "In our tests on 16 gaps under 4 eV, HSE06 with the coupling was 0.2 eV narrower than measured on average, and it can be 1 eV narrower in an ionic crystal.", "Coordinates of k are in the reciprocal axes of the conventional cell."], "values": {"band_gap_eV": 3.69, "gap_type": "direct", "valence_top_at": "zone-boundary point k = (0, 0, 0.5)", "conduction_bottom_at": "zone-boundary point k = (0, 0, 0.5)", "least_direct_gap_eV": 3.69, "band_gap_with_spin_orbit_eV": 3.63, "least_direct_gap_with_spin_orbit_eV": 3.63}, "structure": {"cell": {"a": 9.771, "b": 13.82, "c": 4.888}, "sites": [["K", "4g", 0.2586, 0, 0], ["K", "4j", 0, 0.2546, 0.5], ["Au", "2c", 0.5, 0, 0.5], ["I", "2d", 0, 0, 0.5], ["I", "4e", 0.25, 0.25, 0]], "relaxed_in": "r²SCAN+rVV10", "starting_structure": "a calculated one from the Alexandria database"}, "ground_state": {"method": "r²SCAN+rVV10", "program": "dft", "energy_above_hull_meV_per_atom": 41, "band_gap_eV": 3.46, "band_gap_with_spin_orbit_eV": 3.37, "magnetic_order": "none"}, "run_times": {"this_property": ["HSE06 single point with band energies, 2 runs (8 atoms): 5 s (12 k-points, bands at 1 k-point) and 9 s (16 k-points, bands at 2 k-points) on 16 vCPUs (AMD EPYC).", "HSE06+SOC single point with band energies (8 atoms, 12 k-points, bands at 1 k-point): 20 s on 16 vCPUs (AMD EPYC).", "Together these used 9.1 vCPU-minutes."]}}